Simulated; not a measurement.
{"formula": "Mg2Pb", "space_group": "Fm-3m", "property": "the band gap as a Kohn–Sham gap plus an explicit derivative discontinuity", "method": {"name": "the GLLB-SC potential, starting from the crystal as relaxed in r²SCAN", "program": "GPAW 26.7.0", "run_in": "GLLB-SC", "in_general": "Kuisma and colleagues' potential (2010) models exact exchange, and jumps when an electron is added. It runs self-consistently on the ground state's structure, in any antiferromagnetic order, without spin–orbit coupling. Against measured gaps (Tran and Blaha's list, 2017), at measured cells, ours err by 0.35 eV without bias for 29 common s–p semiconductors. They average 0.8 eV too high for 19 wide-gap insulators, and 0.9 too low for four copper(I) compounds. GPAW gives the levels and the discontinuity, and our own scripts find the band edges. Any check in JDFTx uses pseudopotentials from an atomic solver of our own, since it can't read GPAW's files."}, "structure": {"cell": {"a": 6.828}, "sites": [["Mg", "8c", 0.25, 0.25, 0.25], ["Pb", "4a", 0, 0, 0]], "relaxed_in": "r²SCAN", "starting_structure": "a measured one from the Crystallography Open Database"}, "values": {"band_gap_in_GLLB-SC_in_eV": 0.2, "excess_of_the_least_direct_gap_over_the_band_gap_in_GLLB-SC_in_eV": 0.27}, "notes_on_the_results": {"notes": ["Band gap in GLLB-SC, by GPAW, on the structure that r²SCAN gave: 0.20 eV, indirect, from Γ to X. The least direct gap is 0.46 eV, at Γ.", "The Kohn–Sham levels lie 0.12 eV apart, and the derivative discontinuity raises the empty ones by 0.07 eV.", "We made the PAW file for Pb afresh with GPAW's generator, in GLLB-SC, on a finer radial grid than the supplied one's and with a weaker filter on the projectors. In GLLB-SC it's untested against an all-electron program.", "Spin–orbit coupling, which is left out, can change a gap with Pb by several tenths of an eV, and usually narrows it.", "Band gap in r²SCAN itself, by our DFT code in the ground state: 0.26 eV, indirect, from Γ to X."]}, "run_times": {"this_calculation": ["GPAW, GLLB-SC ground state and band-edge search, with the making of its PAW files (3 atoms, 6×6×6 k-mesh): 96 s on 4 vCPUs (AMD EPYC)."]}}